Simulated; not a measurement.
{"material": "amorphous Ge₂₉Sn₂₇In₂₃Zn₂₁ oxide", "nominal_atomic_percent": {"Ge": 10.84, "In": 8.6, "O": 62.62, "Sn": 10.09, "Zn": 7.85}, "how_its_cells_were_made": "The learned potential PET-MAD-S 1.6 cooled 6 melts of about 100 atoms (starting temperature 3300 to 4100 K) at 72 to 91 K/ps, with its pressure corrected to DFT's, to 45% of their starting temperature, and then to 300 K in a few ps. VASP, in r²SCAN+rVV10 without spin, then relaxed each glass's atoms and volume at 0 K. Springs kept the hot anions from pairing. So fast a quench leaves more disorder than a real glass has, and the composition may really crystallise or unmix.", "cells": 6, "density": {"method": "The volume that VASP's r²SCAN+rVV10 gave after the learned potential's quench.", "known_error": "It was 4% from the measured density (root mean square) in 45 oxide glasses and dense films.", "g_per_cm3": 5.87}, "thermal_conductivity": {"method": "Calculated by the harmonic theory of Allen and Feldman, in r²SCAN+rVV10 without spin, by our plane-wave PAW DFT code. That relaxed each cell's atoms again at its volume, to 0.003 eV/Å, and found its force constants by perturbation theory, at 500 eV and Γ. They were interpolated to 4×4×4 wavevectors, with the long-ranged forces of the Born charges. A mode's diffusivity sums its couplings to the others by the heat flux, and we gave that sum's delta function a Gaussian's standard deviation of 1 to 1.1 meV, which is four spacings of the lower half of the modes. The modes have Bose–Einstein statistics, and the structure is frozen at every temperature. Anharmonicity, the long free paths of sound waves, any electrons' heat and a film's interfaces are left out.", "known_error": "It usually reads low, and it failed its check on films. For about 55 bulk oxide glasses at room temperature, it gave a median 0.8 of the measured value, and 0.65 to 1.1 for eight in ten. About a quarter of those were measured as diffusivities, which we multiplied by our own heat capacities. For 19 oxide and nitride films the median was 0.8 too, but that range was 0.5 to 1.6, and it predicted the changes between one laboratory's films no better than assuming none. In–Zn and In–Ga–Zn oxides read 0.45 to 0.75, and no oxide of Hf or Zr could be checked. Other temperatures are nearly unchecked, and the cold values can be much lower still, as Si₃N₄'s was at 100 K.", "numerical_tests": "In tests on three to fourteen oxide cells each, other k-points, a higher cutoff or HSE06 moved the value at 300 K by under 2%. Twice the atoms moved Al₂O₃'s by 2%, and SiO₂'s by −1 ± 8%. VASP's force constants, with our own sum, agreed within 3% in two cells.", "at_300_k_w_per_m_k": 0.709, "its_standard_error_over_the_cells": 0.02, "by_cell_at_300_k_w_per_m_k": {"1": 0.772, "2": 0.668, "3": 0.723, "4": 0.677, "5": 0.713, "6": 0.702}, "thermal_diffusivity_at_300_k_mm2_per_s": 0.289, "by_temperature_w_per_m_k": {"100 K": 0.408, "150 K": 0.531, "200 K": 0.613, "250 K": 0.67, "300 K": 0.709, "400 K": 0.758, "500 K": 0.785, "600 K": 0.801}}, "minimum_thermal_conductivity": {"method": "Cahill and Pohl's formula, for comparison, with the speeds of sound from Voigt's averages of VASP's r²SCAN+rVV10 elastic constants. For those a learned potential proposed how the ions follow a strain.", "known_error": "For about 75 oxides and nitrides, the value at 300 K was a median 1.0 times the measured one, and 0.7 to 1.6 for eight in ten. Such cells' Young's moduli average about a fifth under the measured ones, so the speeds are probably a tenth low.", "longitudinal_and_transverse_speeds_km_per_s": [4.97, 2.53], "at_300_k_w_per_m_k": 0.92, "at_high_temperature_w_per_m_k": 1.0}, "thermodynamics": {"method": "Our harmonic sums over the same r²SCAN+rVV10 modes of our DFT code, at constant volume.", "known_error": "They weren't checked against measurements. They leave out anharmonicity, expansion, the glass transition and the configurational entropy.", "heat_capacity_j_per_g_k": {"100 K": 0.183, "150 K": 0.267, "200 K": 0.332, "250 K": 0.382, "300 K": 0.418, "400 K": 0.466, "500 K": 0.494, "600 K": 0.511}, "vibrational_entropy_at_300_k_j_per_k_and_mole_of_atoms": 20.5, "zero_point_energy_mev_per_atom": 68.5}, "vibrations": {"method": "Our sums over the same harmonic r²SCAN+rVV10 modes and Allen–Feldman diffusivities of our DFT code, with the cells pooled. A participation ratio is 1 where all atoms share a mode's energy equally.", "known_error": "They weren't checked against measurements. In four cells of various glasses, VASP's wavenumbers agreed within about 5 cm⁻¹ (root mean square). So small a cell describes the lowest band poorly, and overstates a localised mode's participation ratio.", "columns": ["per cent of the modes", "their mean diffusivity in mm²/s", "per cent of the conductivity at 300 K", "their mean participation ratio at Γ", "per cent of the infrared intensity at Γ, by the Born charges of every cell"], "by_wavenumber_per_cm": {"0 to 50": [1.9, 0.8, 6.8, 0.19, 0.2], "50 to 100": [8.3, 0.455, 17.2, 0.28, 1.0], "100 to 150": [10.6, 0.396, 18.7, 0.32, 2.1], "150 to 200": [9.6, 0.35, 14.6, 0.39, 3.7], "200 to 250": [9.2, 0.289, 11.1, 0.4, 6.0], "250 to 300": [7.8, 0.234, 7.3, 0.37, 6.3], "300 to 350": [6.4, 0.186, 4.5, 0.33, 6.3], "350 to 400": [5.4, 0.166, 3.2, 0.26, 6.8], "400 to 450": [5.5, 0.191, 3.5, 0.23, 11.0], "450 to 500": [5.9, 0.206, 3.7, 0.25, 12.3], "500 to 550": [5.6, 0.207, 3.2, 0.23, 8.9], "550 to 600": [4.6, 0.177, 2.1, 0.17, 6.3], "600 to 650": [4.0, 0.142, 1.3, 0.14, 5.9], "650 to 700": [4.1, 0.136, 1.2, 0.14, 6.8], "700 to 750": [3.5, 0.134, 0.9, 0.11, 5.7], "750 to 800": [3.1, 0.093, 0.5, 0.08, 4.3], "800 to 850": [3.0, 0.071, 0.3, 0.06, 3.9], "850 to 900": [1.2, 0.045, 0.1, 0.04, 2.0], "900 to 950": [0.3, 0.021, 0.0, 0.02, 0.4], "950 to 1000": [0.1, 0.011, 0.0, 0.01, 0.1]}}, "dielectric_response": {"method": "Perturbation theory in r²SCAN+rVV10 by our DFT code, on a shifted 2×2×2 mesh, with the ions' part from the harmonic modes at Γ. One soft mode can dominate that part in a cell, so these are medians over every cell.", "known_error": "These weren't themselves checked against measurements. In 356 oxide cells both constants were a median 2% above those of a method in VASP, whose static constant erred by about 25% against measured oxides. That one was 1.6 to 1.8 times too high for five of nine films with much La or Zr, and only 0.4 to 0.6 of the four highest measured constants, those of Nb₂O₅, SrTa₂O₆, LaLuO₃ and a bismuth borate.", "electronic_dielectric_constant": 3.97, "static_dielectric_constant": 13.3, "mean_born_charges_e": {"Ge": 3.48, "In": 3.3, "O": -1.99, "Sn": 4.01, "Zn": 2.22}}, "run_times": ["r²SCAN+rVV10 relaxation, perturbation theory with a field and Allen–Feldman sums in our DFT code, 6 runs (96 to 104 atoms): 637 to 779 s each on 16 vCPUs (AMD EPYC)."]}